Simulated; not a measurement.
{"formula": "Sr4SeS3", "space_group": "Pm-3m", "property": "band gap under pressure", "method": {"name": "r²SCAN+rVV10, from cells of slightly less and more volume with the shape and atoms relaxed, at 0 K", "program": "dft", "known_error": "In our tests of r²SCAN on nine mostly stiff crystals without moments, the gap's dE/d ln V was on average 1.0 eV from the measured one and its dE/dP 7 meV per GPa, though a soft crystal's error per GPa can be many times that."}, "notes": ["The remaining notes are on the crystal's structure and ground state.", "The gap in r²SCAN+rVV10 is typically 20 to 30% too narrow, by our tests."], "caution": "The crystal's structure or ground state is in some doubt; see the notes after the results.", "structure": {"cell": {"a": 6.076}, "sites": [["Sr", "1a", 0, 0, 0], ["Sr", "3c", 0, 0.5, 0.5], ["Se", "1b", 0.5, 0.5, 0.5], ["S", "3d", 0.5, 0, 0]], "relaxed_in": "r²SCAN+rVV10", "starting_structure": "a calculated one from the Alexandria database"}, "values": {"gap_slope_with_pressure_meV_per_GPa": -40.0, "gap_slope_with_log_volume_eV": 2.09, "least_direct_gap_slope_with_log_volume_eV": 2.09, "hydrostatic_bulk_modulus_GPa": 52.2}, "ground_state": {"method": "r²SCAN+rVV10", "program": "dft", "energy_above_hull_meV_per_atom": 11, "band_gap_eV": 2.77, "magnetic_order": "none"}, "notes_on_the_results": {"notes": ["With 2% less and more volume (steps of 0.02 in ln V), and the shape and atoms relaxed, the pressure changes by +1.09 and −1.00 GPa, which is a bulk modulus of 52.2 GPa.", "The r²SCAN+rVV10 gap changes by −43 meV when squeezed and by +40 meV when stretched, so dE/d ln V is 2.09 eV and dE/dP is −40.0 meV per GPa.", "The gap stays direct, so the least direct gap has nearly the same slope.", "The remaining notes are on the crystal's structure and ground state.", "Another structure of this formula, one from the Materials Project in space group C2/m, lies 6 meV per atom below the crystal."]}, "run_times": {"this_property": ["r²SCAN+rVV10 relaxation in a fixed cell, 3 runs (8 atoms, 256 k-points, 1 step): 3 to 6 s each on 16 vCPUs (Intel Xeon), summing to 13 s.", "r²SCAN+rVV10 single point with band energies, 3 runs (8 atoms, 54 k-points, bands at 26 k-points): 10 to 11 s each on 4 vCPUs (Intel Xeon), summing to 31 s.", "Together these used 5.5 vCPU-minutes."]}}